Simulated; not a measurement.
{"formula": "Y4IrAu3", "space_group": "P4/mmm", "property": "optical response and colour of a metal", "method": {"name": "r²SCAN", "program": "dft", "known_error": "In our tests on 21 metals, its reflectance near 633 nm missed the measured one by 4 percentage points in the median, but by 19 to 28 in copper, TiN and AuAl₂, and in an earlier test by 38 in VN."}, "notes": ["The spectrum is that of independent particles, without local fields or spin–orbit coupling. The free electrons' damping isn't calculated, but taken as 0.1 eV. The transitions between bands are smeared by 0.1 eV, and their lifetimes, which would smooth peaks and dips, are left out.", "A reflectance is a flat surface's at normal incidence, and the colour is that of its mirror reflection in daylight. They and ε are means over polarisations. The film is free-standing and has that mean ε, and the sunlight is AM1.5G. The sphere is far smaller than the wavelength, and a value for a range is a mean over photon energy.", "r²SCAN puts the filled d bands of Au too high, so any transitions from them begin too low, in a true metal by some tenths of an eV.", "The lowest plasmon is taken as the first energy at which ε₁ rises through zero with an ε₂ under 2, or under 5 if that zero is sharp. The strongest peak of energy loss can lie far higher. Over 8 eV ε₁ often grazes zero, so the plasmon can be many eV wide, and another zero could have counted. Its energy hasn't been tested against measurement."], "structure": {"cell": {"a": 3.524, "c": 14.332}, "sites": [["Y", "2g", 0, 0, 0.1153], ["Y", "2g", 0, 0, 0.3721], ["Ir", "1c", 0.5, 0.5, 0], ["Au", "1d", 0.5, 0.5, 0.5], ["Au", "2h", 0.5, 0.5, 0.2467]], "relaxed_in": "r²SCAN", "starting_structure": "a calculated one from the Alexandria database"}, "values": {"unscreened_plasma_energy_of_free_electrons_eV": 5.44, "least_unscreened_plasma_energy_over_polarisations_eV": 5.27, "polarisation_of_plasmon_and_onset": "none, as they are those of the mean ε", "lowest_plasmon_eV": 12.17, "interband_onset_eV": null, "reflectance_percent": {"450 nm": 32, "550 nm": 37, "633 nm": 48, "650 nm": 51}, "permittivity_at_633_nm": {"ε1": -2.6, "ε2": 6.7}, "interband_ε2": {"0.5 eV": 72, "0.75 eV": 31, "1 eV": 17, "1.25 eV": 11, "1.5 eV": 6.0, "2 eV": 6.5, "3 eV": 7.7, "5 eV": 8.4}, "plasmonic_quality_−ε1/ε2_at_633_nm": 0.39, "colour_CIELAB": {"L*": 68, "a*": 7, "b*": 7, "C*": 10}, "sunlight_absorbed_by_an_opaque_piece_percent": 38, "daylight_through_a_10_nm_film_percent": 52, "width_of_hyperbolic_range_eV": 0.0, "absorption_of_a_small_sphere_in_water_um2_per_um3": {"400 to 700 nm": 28, "700 to 1350 nm": 7.0}, "mean_interband_ε2_from_800_to_2500_nm": 23}, "ground_state": {"method": "r²SCAN", "program": "dft", "energy_above_hull_meV_per_atom": 34, "magnetic_order": "none"}, "notes_on_the_results": {"notes": ["The free electrons' plasma energy is 5.44 eV (5.5 across c and 5.3 along c). The mean ε₁ first rises through zero at 2.31 eV, but with an ε₂ of 6.8 that is too damped to count as a plasmon. The lowest zero that is sharp, or has little loss, is the plasmon at 12.17 eV.", "Up to 8 eV, the mean ε₂ of the transitions between bands has a local peak of 9.9 at 4.4 eV. It is already over 1 at 0.3 eV, the lowest energy that is looked at, so no onset is given. A clear window, in which it stays under 1 just above the plasmon, is looked for only where the plasmon lies under 5 eV.", "Between 0.5 and 5 eV, a small sphere of it in water absorbs with its most prominent peak at 1.93 eV, where its cross-section for each volume is 35 μm² per μm³ and ε is −3.5 + 4.9i for the polarisation that absorbs most. By 5 eV that cross-section has risen further, to 53. The sphere's plasmon needs ε₁ near −3.5 and a small ε₂.", "From 4.74 eV to 5.62 eV, ε₁ is negative for one polarisation and positive for another, and that is the widest of several such stretches. But to count as hyperbolic it has to be larger in size than ε₂ in both, and no such range is 0.05 eV wide. Within that stretch it comes nearest at 4.90 eV, where ε is 0.85 + 8.3i across c and −0.92 + 9.1i along c."]}, "run_times": {"this_property": ["r²SCAN single point with independent-particle optics (8 atoms, 324 k-points, 162-point k-mesh for the optics, 138 bands, k·p interpolation between the k-points): 77 s on 4 vCPUs (AMD EPYC)."]}}